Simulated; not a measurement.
{"conductor": "Os (hcp)", "space_group": "P6_3/mmc (194)", "shape": "a free-standing (0001) film", "atoms_in_the_bare_cut's_repeat": "Os3", "cover_on_the_upper_face": "N", "nominal_thickness_nm_at_r²SCAN's_lattice": 0.65, "series": ["The (0001) films of Os (hcp), with N on the upper face", "Covers on the 0.65 nm (0001) film of Os (hcp)"], "about": "The ballistic conductance counts the channels that are open along the current, with the atoms at rest. It's the most that this perfect periodic structure could pass, with ideal contacts, and isn't a resistivity: a real line conducts far less once it's longer than a mean free path, and roughness can scatter its surface's states most.", "method": "Plane-wave PAW DFT in VASP, in r²SCAN, PBEsol, RPBE and PBEsol+SOC, at 450 eV, with the datasets N and Os, about 13 Å of vacuum and no dipole correction. The structure is r²SCAN's, and in PBEsol and RPBE it's scaled evenly to that method's own bulk volume, without being relaxed again. PBEsol+SOC adds spin–orbit coupling to PBEsol's converged potential, without further self-consistency. The self-consistent run, which gives the work function, has a Gaussian smearing of 0.06 eV, and k-points that span 60 Å or more. In its fixed potential we took the bands and their slopes at 1458 k-points in r²SCAN, on a mesh that is 3 times as fine near the Fermi level. Our own script then continued each level linearly across its cell of that mesh, found the chemical potential at 300 K, and averaged the number of open channels over the electrons' energies. The bulk's values are calculated likewise, along the same direction. The nominal thickness is that of a layer that holds the conductor's atoms at the bulk's mean volume for an atom. The adsorption energy is over the bare film and half of a molecule of N2, at 0 K and with no zero-point energy, so a negative one binds. 1 fΩ m² is 10⁻¹⁵ Ω m², and one quantum is 77.5 µS.", "structure_found_by": "It's a flat cut through the crystal. It keeps r²SCAN's bulk lattice along its plane, in the shortest repeat. PBEsol relaxed all its atoms, both as cut and from a shaken start with no symmetry. The shaken one ended no lower, to within 4 meV, so r²SCAN then relaxed the other. Longer repeats and other packings weren't searched, so it needn't be the lowest form, and a real film might reconstruct or break up. One N atom in each 2 of those repeats was then set on the upper face at 6 places in turn, and the whole film was shaken and relaxed in PBEsol. Those ended up to 0.39 eV apart, and r²SCAN relaxed the lowest, in any symmetry that it nearly had and that cost it no energy. Other coverages, other orders and starts beneath the face weren't tried. The cover has one atom in every 2 repeats of the bare film, or 7.7 per nm². It's perfectly ordered, so it changes the bands but scatters nothing. Its atoms lie 2.7 Å apart, in rows that are 4.7 Å apart and run at 60° to [11-20] and 30° to [1-100]. r²SCAN's relaxation has 0.1 eV of smearing, and k-points that span 40 Å or more. With those it also tried a start with parallel moments and one with mixed signs. No moment of 0.1 μB stayed that lowers the cell by 3 meV, so the final runs start with no spin.", "tests": "Our sums gave free electrons' exact conductance within 1% in one, two and three dimensions, but they can miscount at a node or a small gap, usually upwards, unless the mesh there is very fine. Several metals' bulk conductances are within about 1% of those that a second code, our DFT code, gave by another method, and CoSi's and CuAl2's within 3%. A finer mesh moved most tested bulks' by at most about 1%. In seven films, of Cu, Ru, Mo, NiAl, MoP, CoSi and NbAs, a cutoff of 600 eV, 5 Å more vacuum, denser k-points or a finer mesh for the bands moved r²SCAN's conductance by at most 1.1%, its excess energy by 0.4% and its work function by 0.03 eV (0.7%). ", "lab_check": "The conductance hasn't been checked against measurements. The work functions missed our check, on 24 clean faces of ten elements, in films of 1.5 nm or more, against Derry, Kern and Worth's recommended values (as arXiv:1902.07811 quotes them). On average r²SCAN's were 0.28 eV (5.9%) off, PBEsol's 0.20 eV (4.2%) and RPBE's 0.41 eV (8.7%), mostly too low, where our mark was 5%. Their changes between faces were 38 to 43% off, against a mark of 35%, though about 89% had the right sign.", "results": {"r²SCAN": {"ballistic_conductance_along": {"[11-20]": {"in_quanta_of_2e2_over_h_per_nm_of_width": 9.35, "per_area_of_the_cross_section_per_fOhm_m2": 1.12, "the_bulk's_per_fOhm_m2": 1.17, "over_the_bulk's": 0.952, "over_the_bare_film's": 0.757, "quanta_with_the_chemical_potential_shifted_by_eV": {"-0.2": 8.43, "-0.1": 9.29, "+0.1": 9.34, "+0.2": 8.88}, "conductivity_over_the_bulk's_if_all_states_had_one_lifetime": 0.548}, "[1-100]": {"in_quanta_of_2e2_over_h_per_nm_of_width": 10.6, "per_area_of_the_cross_section_per_fOhm_m2": 1.27, "the_bulk's_per_fOhm_m2": 1.12, "over_the_bulk's": 1.13, "over_the_bare_film's": 0.876, "quanta_with_the_chemical_potential_shifted_by_eV": {"-0.2": 9.21, "-0.1": 10.3, "+0.1": 10.4, "+0.2": 9.67}, "conductivity_over_the_bulk's_if_all_states_had_one_lifetime": 0.684}}, "density_of_states_at_the_chemical_potential_per_eV_and_atom_of_the_conductor": 0.842, "the_bulk's_density_of_states": 0.577, "mean_of_the_two_faces'_work_functions_eV": 5.7, "adsorption_energy_eV_per_atom": -0.35}, "PBEsol": {"lengths_scaled_by": 0.9967, "ballistic_conductance_along": {"[11-20]": {"in_quanta_of_2e2_over_h_per_nm_of_width": 9.57, "per_area_of_the_cross_section_per_fOhm_m2": 1.15, "the_bulk's_per_fOhm_m2": 1.19, "over_the_bulk's": 0.966, "over_the_bare_film's": 0.762, "quanta_with_the_chemical_potential_shifted_by_eV": {"-0.2": 8.67, "-0.1": 9.53, "+0.1": 9.52, "+0.2": 9.11}, "conductivity_over_the_bulk's_if_all_states_had_one_lifetime": 0.56}, "[1-100]": {"in_quanta_of_2e2_over_h_per_nm_of_width": 10.8, "per_area_of_the_cross_section_per_fOhm_m2": 1.3, "the_bulk's_per_fOhm_m2": 1.14, "over_the_bulk's": 1.14, "over_the_bare_film's": 0.879, "quanta_with_the_chemical_potential_shifted_by_eV": {"-0.2": 9.43, "-0.1": 10.6, "+0.1": 10.5, "+0.2": 9.86}, "conductivity_over_the_bulk's_if_all_states_had_one_lifetime": 0.69}}, "density_of_states_at_the_chemical_potential_per_eV_and_atom_of_the_conductor": 0.881, "the_bulk's_density_of_states": 0.59, "mean_of_the_two_faces'_work_functions_eV": 5.73, "adsorption_energy_eV_per_atom": -0.57}, "RPBE": {"lengths_scaled_by": 1.0085, "ballistic_conductance_along": {"[11-20]": {"in_quanta_of_2e2_over_h_per_nm_of_width": 9.42, "per_area_of_the_cross_section_per_fOhm_m2": 1.12, "the_bulk's_per_fOhm_m2": 1.17, "over_the_bulk's": 0.956, "over_the_bare_film's": 0.76, "quanta_with_the_chemical_potential_shifted_by_eV": {"-0.2": 8.52, "-0.1": 9.32, "+0.1": 9.42, "+0.2": 8.94}, "conductivity_over_the_bulk's_if_all_states_had_one_lifetime": 0.549}, "[1-100]": {"in_quanta_of_2e2_over_h_per_nm_of_width": 10.7, "per_area_of_the_cross_section_per_fOhm_m2": 1.26, "the_bulk's_per_fOhm_m2": 1.12, "over_the_bulk's": 1.13, "over_the_bare_film's": 0.877, "quanta_with_the_chemical_potential_shifted_by_eV": {"-0.2": 9.28, "-0.1": 10.4, "+0.1": 10.4, "+0.2": 9.68}, "conductivity_over_the_bulk's_if_all_states_had_one_lifetime": 0.68}}, "density_of_states_at_the_chemical_potential_per_eV_and_atom_of_the_conductor": 0.927, "the_bulk's_density_of_states": 0.629, "mean_of_the_two_faces'_work_functions_eV": 5.5, "adsorption_energy_eV_per_atom": -0.02}, "PBEsol+SOC": {"lengths_scaled_by": 0.9967, "ballistic_conductance_along": {"[11-20]": {"in_quanta_of_2e2_over_h_per_nm_of_width": 8.99, "per_area_of_the_cross_section_per_fOhm_m2": 1.08, "the_bulk's_per_fOhm_m2": 1.13, "over_the_bulk's": 0.956, "over_the_bare_film's": 0.741, "quanta_with_the_chemical_potential_shifted_by_eV": {"-0.2": 8.18, "-0.1": 8.61, "+0.1": 8.81, "+0.2": 8.66}, "conductivity_over_the_bulk's_if_all_states_had_one_lifetime": 0.534}, "[1-100]": {"in_quanta_of_2e2_over_h_per_nm_of_width": 10.3, "per_area_of_the_cross_section_per_fOhm_m2": 1.23, "the_bulk's_per_fOhm_m2": 1.09, "over_the_bulk's": 1.13, "over_the_bare_film's": 0.846, "quanta_with_the_chemical_potential_shifted_by_eV": {"-0.2": 8.97, "-0.1": 9.63, "+0.1": 9.98, "+0.2": 9.56}, "conductivity_over_the_bulk's_if_all_states_had_one_lifetime": 0.663}}, "density_of_states_at_the_chemical_potential_per_eV_and_atom_of_the_conductor": 0.923, "the_bulk's_density_of_states": 0.603}}, "agreement_on_the_conductance_per_area": {"[11-20]": {"range_across_methods_as_percent_of_their_mean": 6, "it_is": "below the bulk's in every method"}, "[1-100]": {"range_across_methods_as_percent_of_their_mean": 5, "it_is": "above the bulk's in every method"}}, "inside_the_film": {"about": "In r²SCAN. The shares of the conductance along [11-20] weigh each state by its projections on the atoms' spheres, which favour d orbitals.", "layers": 3, "spacings_of_the_top_layers_in_the_bulk_and_here_A": [[2.16, 2.139], [2.16, 2.1]], "the_cover": {"atoms_per_nm2": 7.7, "height_over_the_conductor's_highest_atom_A": 1.14, "bonds_within_1.25_times_its_shortest_A": {"Os": [1.95, 1.99, 1.99]}, "percent_of_the_conductance": 3.8}, "percent_of_the_conductance_by_layer_from_the_top": [["Os2", 28.2], ["Os2", 24.8], ["Os2", 43.3]]}, "structure_in_r²SCAN": {"repeat_A": [[4.1108, 2.3734, 0.0], [-1.3703, 2.3734, 0.0]], "currents'_directions": {"[11-20]": [1.0, 0.0, 0.0], "[1-100]": [0.0, -1.0, 0.0]}, "atoms_A": [["Os", 1.386, 0.804, 7.505], ["Os", 2.767, 1.602, 9.627], ["Os", 1.348, 0.783, 11.741], ["Os", 2.754, 3.177, 7.546], ["Os", 4.114, 3.962, 9.625], ["Os", 2.784, 3.194, 11.789], ["N", 2.693, 1.559, 12.925]]}, "run_times": ["r²SCAN relaxation of a bulk crystal, in VASP, 2 runs (2 atoms): 18 to 80 s each on 16 vCPUs (AMD EPYC, Intel Xeon).", "r²SCAN bands of a bulk crystal, in VASP (2 atoms): 145 s on 16 vCPUs (AMD EPYC).", "PBEsol relaxation of a bulk crystal, in VASP, 2 runs (2 atoms): 9 to 31 s each on 16 vCPUs (AMD EPYC, Intel Xeon).", "PBEsol bands of a bulk crystal, in VASP (2 atoms): 44 s on 16 vCPUs (Intel Xeon).", "RPBE relaxation of a bulk crystal, in VASP, 2 runs (2 atoms): 13 to 30 s each on 16 vCPUs (AMD EPYC, Intel Xeon).", "RPBE bands of a bulk crystal, in VASP (2 atoms): 77 s on 16 vCPUs (AMD EPYC).", "PBEsol bands with spin–orbit coupling of a bulk crystal, in VASP (2 atoms): 180 s on 16 vCPUs (Intel Xeon).", "PBEsol relaxation of a film, in VASP, 9 runs (3 to 7 atoms): 19 to 672 s each on 16 vCPUs (AMD EPYC, Intel Xeon).", "r²SCAN relaxation of a film, in VASP, 2 runs (3 to 7 atoms): 48 to 349 s each on 16 vCPUs (AMD EPYC, Intel Xeon).", "r²SCAN single point of a film, in VASP, 5 runs (3 to 7 atoms): 74 to 523 s each on 16 vCPUs (AMD EPYC, Intel Xeon).", "r²SCAN bands of a film, in VASP, 2 runs (3 to 7 atoms): 449 to 2,496 s each on 16 vCPUs (AMD EPYC, Intel Xeon).", "r²SCAN single point of a bulk crystal, in VASP (2 atoms): 44 s on 16 vCPUs (Intel Xeon).", "PBEsol bands of a film, in VASP, 2 runs (3 to 7 atoms): 285 to 1,251 s each on 16 vCPUs (AMD EPYC, Intel Xeon).", "PBEsol single point of a bulk crystal, in VASP (2 atoms): 14 s on 16 vCPUs (Intel Xeon).", "RPBE bands of a film, in VASP, 2 runs (3 to 7 atoms): 217 to 1,312 s each on 16 vCPUs (AMD EPYC, Intel Xeon).", "RPBE single point of a bulk crystal, in VASP (2 atoms): 15 s on 16 vCPUs (AMD EPYC).", "PBEsol bands with spin–orbit coupling of a film, in VASP, 2 runs (3 to 7 atoms): 1,417 to 6,041 s each on 16 vCPUs (AMD EPYC, Intel Xeon).", "PBEsol relaxation of a film, in VASP, which ended unfinished (7 atoms): 780 s on 16 vCPUs (Intel Xeon).", "r²SCAN relaxation of a molecule, in VASP, 2 runs (2 atoms): 21 to 35 s each on 16 vCPUs (AMD EPYC).", "r²SCAN single point of a molecule, in VASP (2 atoms): 20 s on 16 vCPUs (AMD EPYC).", "PBEsol single point of a film, in VASP (3 atoms): 41 s on 16 vCPUs (Intel Xeon).", "PBEsol relaxation of a molecule, in VASP, 2 runs (2 atoms): 8 to 25 s each on 16 vCPUs (AMD EPYC, Intel Xeon).", "PBEsol single point of a molecule, in VASP (2 atoms): 11 s on 16 vCPUs (AMD EPYC).", "RPBE single point of a film, in VASP (3 atoms): 32 s on 16 vCPUs (Intel Xeon).", "RPBE relaxation of a molecule, in VASP, 2 runs (2 atoms): 7 to 18 s each on 16 vCPUs (AMD EPYC, Intel Xeon).", "RPBE single point of a molecule, in VASP (2 atoms): 19 s on 16 vCPUs (AMD EPYC)."]}